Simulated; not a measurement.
{"formula": "Ta2CrPt9", "space_group": "P4/mmm", "property": "magnetic moments under pressure", "method": {"name": "r²SCAN, from cells of slightly less and more volume with the shape and atoms relaxed, at 0 K", "program": "dft", "known_error": "In our tests of r²SCAN on three strongly magnetic metals, the net moment's fall with pressure was within 12% of the measured one in two of them, but three times too small in YFe₂, and in 29 crystals whose d ln m/d ln V was 1 or more, another meta-GGA found no magnetic order in half, and typically differed by a factor of two in the rest."}, "notes": ["The values leave out spin–orbit coupling.", "The remaining notes are on the crystal's structure and ground state.", "r²SCAN puts the magnetic metals Cr, Fe and Co too low in energy beside many of their compounds, so one that has been made can seem unstable, most of all where that element is among its competing phases.", "r²SCAN can give a metal moments that are too large, or that the real one lacks, and can choose the wrong order."], "caution": "The crystal's structure or ground state is in some doubt; see the notes after the results.", "values": {"log_moment_slope_with_log_volume": 0.09, "hydrostatic_bulk_modulus_GPa": 254}, "structure": {"cell": {"a": 3.959, "c": 11.841}, "sites": [["Ta", "2g", 0, 0, 0.3254], ["Cr", "1a", 0, 0, 0], ["Pt", "1c", 0.5, 0.5, 0], ["Pt", "2e", 0, 0.5, 0.5], ["Pt", "2h", 0.5, 0.5, 0.3358], ["Pt", "4i", 0, 0.5, 0.1708]], "relaxed_in": "r²SCAN", "starting_structure": "a calculated one from the Alexandria database"}, "ground_state": {"method": "r²SCAN", "program": "dft", "energy_above_hull_meV_per_atom": 19, "magnetic_order": "ferromagnetic", "kind_of_order_is_decided_in_this_method": false}, "notes_on_the_results": {"notes": ["With 2% less and more volume (steps of 0.02 in ln V), and the shape and atoms relaxed, in the same magnetic order, the pressure changes by +5.36 and −4.81 GPa, which is a bulk modulus of 254 GPa. Each 1% of volume changes a by 0.33% and c by 0.35%.", "The integral of the spin density's size, which is 0.38 μB per atom, changes by −0.18% when squeezed and by +0.19% when stretched, so d ln m/d ln V is 0.09. The net moment changes by +0.002 and 0.000 μB per formula unit.", "The remaining notes are on the crystal's structure and ground state.", "The magnetic order is undecided, since the lowest states are too close to rank with confidence."]}, "run_times": {"this_property": ["r²SCAN relaxation in a fixed cell, 5 runs (12 atoms, 486 k-points, spin-polarised): from 30 s (2 steps) to 42 s (4 steps) on 16 vCPUs (Intel Xeon), summing to 2.9 min."]}}